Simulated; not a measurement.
{"series": "Ions by the loss of Cp from TiCp2Clₙ, in the gas", "what_changes": "the number of Cl ligands, n", "about": "These values are gathered from the members' own records, and the series may have further members that aren't given here. A pair of members is compared in the methods that have both. The methods disagree on it if two put it in opposite orders, each by more than any stated margin, and it's otherwise too close to tell if one is within that margin. Signs are counted likewise. A percentage is null where the mean size is within the margin. Agreement between methods doesn't show that they're right.", "quantities": [{"quantity": "the threshold at 0 K of dissociative attachment, with the electron on what is lost, in eV", "methods_and_checks": ["A threshold is the least energy that an electron has to bring for the parts at rest, with no barrier or resonance calculated, and a negative one means that the step gives out energy. Single points in PySCF, in a triple-zeta basis with diffuse functions (quadruple zeta for CCSD(T)), on ωB97X-D3(BJ) structures, with a shared spin–orbit shift and, unless the value is vertical, zero-point energy. A member may never have been made. Each ion has the lowest form that any start reached. Other isomers weren't searched for, and may lie lower. Thresholds of attachment aren't checked against measurements."], "members": [{"member": "e⁻ + TiCp2 → TiCp + Cp⁻", "note": "The doublet of TiCp lies too close to its quartet to be sure of its spin.", "ωB97M-V": 3.09, "PBE0-D3(BJ)": 3.0, "r²SCAN-D4": 2.99, "B2GP-PLYP-D3(BJ)": 3.06}, {"member": "e⁻ + TiCp2Cl → TiCpCl + Cp⁻", "ωB97M-V": 1.78, "PBE0-D3(BJ)": 1.84, "r²SCAN-D4": 1.92, "B2GP-PLYP-D3(BJ)": 1.98}, {"member": "e⁻ + TiCp2Cl2 → TiCpCl2 + Cp⁻", "ωB97M-V": 0.37, "PBE0-D3(BJ)": 0.51, "r²SCAN-D4": 0.65, "B2GP-PLYP-D3(BJ)": 1.02}], "agreement": {"margin": 0.05, "all methods": {"on_each_member's_sign": {"agree": 3, "disagree": 0}, "on_each_pair's_order": {"agree": 3, "disagree": 0}}, "PBE0-D3(BJ) against ωB97M-V": {"on_each_member's_sign": {"agree": 3, "disagree": 0}, "on_each_pair's_order": {"agree": 3, "disagree": 0}, "mean_difference": 0.0367, "mean_absolute_difference_as_percent_of_the_mean_size": 5.5, "mean_absolute_difference_in_changes_between_members_as_percent_of_their_mean_size": 8.5}, "r²SCAN-D4 against ωB97M-V": {"on_each_member's_sign": {"agree": 3, "disagree": 0}, "on_each_pair's_order": {"agree": 3, "disagree": 0}, "mean_difference": 0.107, "mean_absolute_difference_as_percent_of_the_mean_size": 9.9, "mean_absolute_difference_in_changes_between_members_as_percent_of_their_mean_size": 14.0}, "B2GP-PLYP-D3(BJ) against ωB97M-V": {"on_each_member's_sign": {"agree": 3, "disagree": 0}, "on_each_pair's_order": {"agree": 3, "disagree": 0}, "mean_difference": 0.273, "mean_absolute_difference_as_percent_of_the_mean_size": 16.8, "mean_absolute_difference_in_changes_between_members_as_percent_of_their_mean_size": 25.0}}}, {"quantity": "the threshold at 0 K of dissociative ionisation, in eV", "methods_and_checks": ["A threshold is the least energy that an electron has to bring for the parts at rest, with no barrier or resonance calculated, and a negative one means that the step gives out energy. Single points in PySCF, in a triple-zeta basis with diffuse functions (quadruple zeta for CCSD(T)), on ωB97X-D3(BJ) structures, with a shared spin–orbit shift and, unless the value is vertical, zero-point energy. A member may never have been made. Each ion has the lowest form that any start reached. Other isomers weren't searched for, and may lie lower. The check that follows covers only the members that are marked as within it. On 16 measured thresholds of dissociative ionisation (of halomethanes, three hydrides and three carbonyls), ωB97M-V is off by a mean of 0.25 eV (2.1%), which passes the limit of 3% that was set beforehand, as do its trends."], "members": [{"member": "e⁻ + TiCp2 → TiCp⁺ + Cp + 2 e⁻", "ωB97M-V": 10.28, "PBE0-D3(BJ)": 10.23, "r²SCAN-D4": 10.21, "B2GP-PLYP-D3(BJ)": 10.42}, {"member": "e⁻ + TiCp2Cl → TiCpCl⁺ + Cp + 2 e⁻", "ωB97M-V": 10.36, "PBE0-D3(BJ)": 10.31, "r²SCAN-D4": 10.34, "B2GP-PLYP-D3(BJ)": 10.54}, {"member": "e⁻ + TiCp2Cl2 → TiCpCl2⁺ + Cp + 2 e⁻", "ωB97M-V": 10.05, "PBE0-D3(BJ)": 9.97, "r²SCAN-D4": 9.88, "B2GP-PLYP-D3(BJ)": 10.35}], "agreement": {"margin": 0.05, "all methods": {"on_each_member's_sign": {"agree": 3, "disagree": 0}, "on_each_pair's_order": {"agree": 3, "disagree": 0}}, "PBE0-D3(BJ) against ωB97M-V": {"on_each_member's_sign": {"agree": 3, "disagree": 0}, "on_each_pair's_order": {"agree": 3, "disagree": 0}, "mean_difference": -0.06, "mean_absolute_difference_as_percent_of_the_mean_size": 0.6, "mean_absolute_difference_in_changes_between_members_as_percent_of_their_mean_size": 9.7}, "r²SCAN-D4 against ωB97M-V": {"on_each_member's_sign": {"agree": 3, "disagree": 0}, "on_each_pair's_order": {"agree": 3, "disagree": 0}, "mean_difference": -0.0867, "mean_absolute_difference_as_percent_of_the_mean_size": 0.8, "mean_absolute_difference_in_changes_between_members_as_percent_of_their_mean_size": 48.4}, "B2GP-PLYP-D3(BJ) against ωB97M-V": {"on_each_member's_sign": {"agree": 3, "disagree": 0}, "on_each_pair's_order": {"agree": 3, "disagree": 0}, "mean_difference": 0.207, "mean_absolute_difference_as_percent_of_the_mean_size": 2.0, "mean_absolute_difference_in_changes_between_members_as_percent_of_their_mean_size": 51.6}}}, {"quantity": "the threshold at 0 K of dissociative attachment, with the electron on what remains, in eV", "methods_and_checks": ["A threshold is the least energy that an electron has to bring for the parts at rest, with no barrier or resonance calculated, and a negative one means that the step gives out energy. Single points in PySCF, in a triple-zeta basis with diffuse functions (quadruple zeta for CCSD(T)), on ωB97X-D3(BJ) structures, with a shared spin–orbit shift and, unless the value is vertical, zero-point energy. A member may never have been made. Each ion has the lowest form that any start reached. Other isomers weren't searched for, and may lie lower. Thresholds of attachment aren't checked against measurements."], "members": [{"member": "e⁻ + TiCp2 → TiCp⁻ + Cp", "note": "The methods disagree on the spin of TiCp⁻: the quintet is lower in PBE0-D3(BJ) and r²SCAN-D4, by up to 0.15 eV. The relaxed TiCp⁻ is taken as the triplet in every method. In r²SCAN-D4, TiCp⁻ slid away from the electronic state that it started in.", "ωB97M-V": 4.33, "PBE0-D3(BJ)": 4.4, "r²SCAN-D4": 4.3, "B2GP-PLYP-D3(BJ)": 4.46}, {"member": "e⁻ + TiCp2Cl → TiCpCl⁻ + Cp", "note": "The doublet of TiCpCl⁻ lies too close to its quartet to be sure of its spin.", "ωB97M-V": 3.09, "PBE0-D3(BJ)": 2.94, "r²SCAN-D4": 2.88, "B2GP-PLYP-D3(BJ)": 3.29}, {"member": "e⁻ + TiCp2Cl2 → TiCpCl2⁻ + Cp", "ωB97M-V": 0.59, "PBE0-D3(BJ)": 0.8, "r²SCAN-D4": 0.98, "B2GP-PLYP-D3(BJ)": 1.53}], "agreement": {"margin": 0.05, "all methods": {"on_each_member's_sign": {"agree": 3, "disagree": 0}, "on_each_pair's_order": {"agree": 3, "disagree": 0}}, "PBE0-D3(BJ) against ωB97M-V": {"on_each_member's_sign": {"agree": 3, "disagree": 0}, "on_each_pair's_order": {"agree": 3, "disagree": 0}, "mean_difference": 0.0433, "mean_absolute_difference_as_percent_of_the_mean_size": 5.4, "mean_absolute_difference_in_changes_between_members_as_percent_of_their_mean_size": 9.6}, "r²SCAN-D4 against ωB97M-V": {"on_each_member's_sign": {"agree": 3, "disagree": 0}, "on_each_pair's_order": {"agree": 3, "disagree": 0}, "mean_difference": 0.05, "mean_absolute_difference_as_percent_of_the_mean_size": 7.9, "mean_absolute_difference_in_changes_between_members_as_percent_of_their_mean_size": 16.0}, "B2GP-PLYP-D3(BJ) against ωB97M-V": {"on_each_member's_sign": {"agree": 3, "disagree": 0}, "on_each_pair's_order": {"agree": 3, "disagree": 0}, "mean_difference": 0.423, "mean_absolute_difference_as_percent_of_the_mean_size": 15.9, "mean_absolute_difference_in_changes_between_members_as_percent_of_their_mean_size": 21.7}}}]}